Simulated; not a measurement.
{"formula": "SmCrO3", "space_group": "Pnma", "property": "relaxed structure and formation energy", "method": {"name": "r²SCAN+U (U = 1 eV on Cr)", "program": "our DFT code", "known_error": "On oxides and halides with a U in our tests, it missed measured formation enthalpies by 0.03 eV per atom and volumes by 1% on average. Its competing phases and elements may have used any of our builds. Put on one zero, their energies agreed within 0.13 meV per atom in nine of ten, but about one magnetic run in fifty ended in another state."}, "notes": ["A learned potential took the relaxation's first steps, and DFT finished it. No distortion of lower symmetry was looked for, except any that an order of spins or orbitals brings, so the crystal may be unstable against one.", "The hull is built from a list of measured and predicted phases of these elements, in the same method. Most of those were relaxed by a learned potential and then loosely by DFT, which in a few left the potential's cell as it was.", "The energies of the metals with a U, and of O₂, F₂ and Cl₂, each have a shift that is fitted to measured formation enthalpies.", "A label such as O1 counts that element's sites, in the structure's order.", "The formation energy is relative to rhombohedral Sm, Cr's fitted energy and O₂'s fitted energy.", "Sm is calculated as trivalent, with its 4f electrons held in the core, so their moment and levels are left out. Its PAW file is pslibrary's, regenerated with an added f projector that was set by agreement with VASP.", "Holding 4f in the core leaves false steps in formation energy from one lanthanide to the next. In our tests against measurement, and relative to La₂O₃, the sesquioxides in plain r²SCAN are bound too weakly by 0.4 eV for each Pr, 0.25 for Nd and 0.1 for Sm, and too strongly by up to 0.1 for Tb to Er and 0.2 for Tm. Gd's and Lu's, with 4f in the valence, are 0.15 and 0.2 too weak on that scale. The steps are smaller in alloys. The energy above the hull mostly cancels these steps. A frozen 4f shell overstates the lanthanides' contraction. In our r²SCAN tests against measured cells, insulators' volumes were typically 2% too large with Pr or Nd and 1 to 2% too small with Dy to Tm, against 0.5% too large with Y, La or Lu. Sm's empty 4f level may really lie below the conduction band, and narrow the gap.", "In our tests on oxides, the gap in r²SCAN with a U missed measured ones by 0.5 eV on average, and was about as often too wide as too narrow.", "r²SCAN+U can choose the wrong magnetic order, or give one to a crystal that really has none."], "structure": {"cell": {"a": 5.534, "b": 7.648, "c": 5.35}, "sites": [["Sm", "4c", 0.0565, 0.25, 0.4862], ["Cr", "4a", 0, 0, 0], ["O", "4c", 0.475, 0.25, 0.5904], ["O", "8d", 0.205, 0.5475, 0.7027]], "relaxed_in": "r²SCAN+U (U = 1 eV on Cr)", "before_relaxation": {"source": "a calculated one from the Materials Project", "space_group": "Pnma", "cell": {"a": 5.547, "b": 7.654, "c": 5.352}, "sites": [["Sm", "4c", 0.058, 0.25, 0.4856], ["Cr", "4a", 0, 0, 0], ["O", "4c", 0.474, 0.25, 0.5926], ["O", "8d", 0.2038, 0.5486, 0.7014]]}}, "values": {"formation_energy_eV_per_atom": -3.196, "energy_above_hull_meV_per_atom": 0, "band_gap_eV": 2.96, "gap_is_direct": false, "least_direct_gap_eV": 3.02, "density_g_per_cm3": 7.34, "volume_Å3_per_atom": 11.32, "magnetic_order_without_4f_moments": "antiferromagnetic", "kind_of_order_is_decided_in_this_method": true, "net_moment_without_4f_moments_μB_per_formula_unit": 0.0, "dimensions_of_bonding": 3, "is_polar": false, "nearest_neighbours_Å": {"Cr–O": 1.98, "Sm–O": 2.31}, "neighbours": {"Sm": "8 O at 2.31 to 2.68 Å [1 more O at 3.12 Å]", "Cr": "6 O (2 at 1.98 and 4 at 1.99 Å) [CrO₆ octahedron]", "O1": "2 Cr at 1.98 Å (151° apart) and 2 Sm at 2.31 and 2.38 Å", "O2": "2 Cr at 1.99 Å (150° apart) and 3 Sm (1 at 2.35, 1 at 2.54 and 1 at 2.68 Å)"}, "shortest_distances_of_other_pairs_Å": {"Sm–Cr": 3.11, "Sm–Sm": 3.75, "Cr–Cr": 3.82}, "lowest_mixture_of_other_formulas": [{"formula": "Cr2O3", "space_group": "R-3c", "share_of_atoms": 0.5, "formation_energy_eV_per_atom": -2.375, "structure_is_from": "the Materials Project"}, {"formula": "Sm2O3", "space_group": "Ia-3", "share_of_atoms": 0.5, "formation_energy_eV_per_atom": -3.818, "structure_is_from": "the Materials Project"}], "energy_above_that_mixture_meV_per_atom": -99}, "measured": ["The measured magnetic order of its Cr atoms is antiferromagnetic, down to 5 K, by SQUID magnetometry, on a polycrystal (Xiang et al., RSC Advances, 2018).", "The measured Néel temperature of its Cr atoms is 193 K, by SQUID magnetometry, on a polycrystal (Xiang et al., RSC Advances, 2018).", "A real order can be non-collinear, or repeat over a longer distance than any of the few arrangements that are calculated.", "Measured: density 7.352 g/cm³ (perovskite, from unit-cell volume).", "Measured on SmCrO3 (Pm-3m): volume 11.50 Å³/atom (diffraction)."], "notes_on_the_results": {"notes": ["Through its 8 O, Sm shares faces with 2 Cr, edges with 4 Sm and 4 Cr, and corners with 6 Sm and 2 Cr. Through its 6 O, Cr shares faces with 2 Sm, edges with 4 Sm, and corners with 2 Sm and 6 Cr (Cr–O–Cr 150 to 151°).", "Learned potentials relaxed some other structures of this formula and put them higher, and DFT didn't calculate them, so one may still be lower. The nearest are in space groups R-3c and Pm-3m, and are estimated to lie about 30 and 165 meV per atom higher.", "The relaxed crystal is itself among the listed phases, one from the Materials Project, and the Materials Project or the COD lists a sample in its space group.", "Occupations of the d shells' natural orbitals, out of 1 for each spin, with U = 1 eV on Cr: Cr, majority 0.98 × 3, 0.30 × 2 and minority 0.24 × 2, 0.11, 0.10 × 2.", "The band gap is indirect, from the zone-boundary point k = (0.5, 0, 0.5) to Γ. The least direct gap lies at the zone-boundary point k = (0.5, 0, 0.5). Here k is in the reciprocal axes of the conventional cell."]}, "run_times": {"relaxation_and_ground_state": ["The learned potential PET-OMat, first guess at the structure, which DFT may not use (20 atoms): 10 s on 4 vCPUs (AMD EPYC).", "Our DFT code, r²SCAN+U single point, 13 runs: from 12 s (20 atoms, 36 k-points, light settings) to 52 s (40 atoms, 18 k-points, spin-polarised, light settings) on 4 vCPUs (AMD EPYC), summing to 4.4 min.", "Our DFT code, r²SCAN+U single point, 13 runs (spin-polarised): from 6 s (20 atoms, 36 k-points, light settings) to 27 s (40 atoms, 24 k-points, light settings) on 16 vCPUs (AMD EPYC), summing to 4.0 min.", "Our DFT code, r²SCAN+U relaxation, 2 runs (20 atoms, 36 k-points, spin-polarised, 5 steps): 13 to 14 s each on 16 vCPUs (AMD EPYC).", "Our DFT code, r²SCAN+U single point with band energies, 2 runs (20 atoms, 200 k-points, spin-polarised): 26 s (bands at 51 k-points) and 39 s (bands at 101 k-points) on 16 vCPUs (AMD EPYC).", "Together these used 1.8 vCPU-hours."]}}